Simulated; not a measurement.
{"formula": "HfFe6Ge6", "space_group": "Immm", "property": "orbital make-up of the electronic states", "method": {"name": "r²SCAN, with Löwdin's projections of the states", "program": "our DFT code", "known_error": "In our tests on 61 crystals, our DFT code and VASP agreed within 0.05 eV on a centre and 1 point on a share nine times in ten, but another choice of orbitals often changes a share by 10 to 60% of itself, and typically moves a centre by 0.1 eV, or by 0.3 for an early metal's d and 0.7 for a metal's p."}, "notes": ["Our DFT code projects the states on free atoms' orbitals, made orthogonal by Löwdin's method, and our own script averages over energy, so counts and shares are approximate.", "A shell's centre is the mean energy of the middle 80% of its filled states, over all its element's atoms, and its marks are the means around their 10% and 90% points. Its count includes its share of the bonds, so a formally empty shell has one too.", "Energies are from the Fermi level, and states are counted down to −12 eV, or −17 for Hf 5d, Ge 4s and Ge 4p. A shell may have gaps between its marks, so its centre is a mean and needn't be a level. Weight in a distant band can pull a mark far out, and the centre too.", "Densities of states are of both spins, and are converged to about 5%, except beside narrow peaks and in dips. Those at the Fermi level are averaged over about 0.1 eV, so beside a steep edge they take in its tail.", "The rest of the states lies in shells that aren't named, such as most elements' outer s, or in no orbital, as between the atoms. Most metals' empty p shells aren't projected on, so their neighbours' counts and shares take in part of that weight.", "These states are calculated without spin–orbit coupling, which would split Hf 5d.", "The remaining notes are on the crystal's structure and ground state.", "r²SCAN puts the magnetic metals Cr, Fe and Co too low in energy beside many of their compounds, so one that has been made can seem unstable, most of all where that element is among its competing phases.", "r²SCAN can give a metal moments that are too large, or that the real one lacks, and can choose the wrong order."], "caution": "The crystal's structure or ground state is in some doubt; see the notes after the results.", "structure": {"cell": {"a": 5.071, "b": 8.08, "c": 8.775}, "sites": [["Hf", "2a", 0, 0, 0], ["Fe", "4h", 0, 0.2456, 0.5], ["Fe", "8k", 0.25, 0.25, 0.25], ["Ge", "4g", 0, 0.3411, 0], ["Ge", "4i", 0, 0, 0.3299], ["Ge", "4j", 0.5, 0, 0.1614]], "relaxed_in": "r²SCAN", "starting_structure": "a calculated one from the Alexandria database"}, "values": {"filled_shells": {"Hf 5d": {"electrons_per_atom": 3.3, "centre_eV": -3.18, "lower_mark_eV": -8.6, "upper_mark_eV": -0.5}, "Fe 3d": {"electrons_per_atom": 6.8, "centre_eV": -2.95, "lower_mark_eV": -5.1, "upper_mark_eV": -1.0}, "Ge 4s": {"electrons_per_atom": 1.4, "centre_eV": -9.46, "lower_mark_eV": -12.2, "upper_mark_eV": -4.2}, "Ge 4p": {"electrons_per_atom": 3.0, "centre_eV": -4.26, "lower_mark_eV": -8.5, "upper_mark_eV": -1.3}}, "states_at_the_fermi_level_per_eV_per_atom": 0.39, "mean_states_per_eV_per_atom_in_ranges_from_the_fermi_level": {"−1.5 to 0 eV": 0.53, "−0.3 to 0 eV": 0.43, "0 to 0.3 eV": 0.34, "0 to 1.5 eV": 0.73}, "shares_at_the_fermi_level_percent": {"Fe 3d": 58, "Ge 4p": 19, "Hf 5d": 15, "Ge 4s": 4, "the rest": 5}, "states_at_the_fermi_level_per_eV_per_atom_of_its_element": {"Hf 5d": 0.73, "Fe 3d": 0.48, "Ge 4s": 0.031, "Ge 4p": 0.16}}, "ground_state": {"method": "r²SCAN", "program": "our DFT code", "energy_above_hull_meV_per_atom": 17, "magnetic_order": "antiferromagnetic"}, "notes_on_the_results": {"notes": ["Within 1.5 eV of the Fermi level the density of states, per eV and atom and averaged over about 0.1 eV, is highest (1.24) at +1.10 eV. Within 1.5 eV of the Fermi level it is lowest (0.30) at +0.10 eV.", "The remaining notes are on the crystal's structure and ground state.", "The crystal lies 17 meV per atom above another structure of this formula, a measured one (COD 1008889) in space group P6/mmm."]}, "run_times": {"this_property": ["Our DFT code, r²SCAN single point with density of states (26 atoms, 140 k-points, 832-point k-mesh for the density of states, spin-polarised): 2.5 min on 16 vCPUs (AMD EPYC)."]}}